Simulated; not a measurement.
{"step": "CH3O* → HCHO* + H*", "face": "Al₃Ti(110)", "about": "Part of a network of reactions for the thermal atomic layer deposition of Al3Ti on itself. The slab was cut from the crystal at rev-vdW-DF2's lattice (a = 3.833, c = 8.610 Å), and is 8.1 Å thick, with its lowest 57% of atoms held and Al outermost. In rev-vdW-DF2 it had the lowest surface energy of 23 endings of 9 low-index faces that aren't polar, each in its smallest cell, at chemical potentials midway between those of the film's equilibria with its two neighbouring solids. In rev-vdW-DF2's tests of this slab with Cl, CO and an adatom, a finer k-mesh than the energies' moved an energy of adsorption by up to 0.03 eV (1.9%), a wider cell (where the site was the same) by 0.007 eV (0.5%), and more held layers by 0.07 eV (4.5%), where the percentages are of those energies' mean size.", "method": "Plane-wave PAW DFT in our DFT code. rev-vdW-DF2 made the structures and vibrations, from starts that learned potentials proposed, and r²SCAN+rVV10, optB88-vdW and RPBE are single points on those structures. optB88-vdW is close kin to rev-vdW-DF2, so their agreement shows little, and RPBE has no dispersion, so it binds large fragments too weakly. A star marks what is adsorbed. Each fragment is alone in its cell on a clean face, where a film that grows is crowded and rough. Energies are electronic, with no zero-point energy unless they say so. The slab is Al66Ti18, with its lowest 48 atoms held, in a cell of 1.40 nm² by 25 Å, with a dipole correction. Its k-mesh is 2×2 shifted for structures and 3×3 shifted for energies, which are extrapolated from a Gaussian smearing of 0.2 eV. Each energy had a search for lower electronic states. rev-vdW-DF2's also tested for a magnet, and the other methods have spin only where it found one. Wavenumbers are with the slab held still, so by the reduced mass the stretch of a bond to one of its atoms is too low, by up to about half where that atom is much the lighter. Reactants and products are each at their lowest found, and apart, from runs that aren't among those timed here. Atoms count as bonded within 1.22 times the sum of their covalent radii plus 0.1 Å, and hollows of different stacking aren't told apart.", "search": "The learned potential PET-MAD began 18 scans and 40 guesses with the bonds half made, and refined the lowest, which it also tried at 24 other places. Another learned potential climbed from 32 copies of the lowest tops. DFT tried 3 of the lowest paths, and a lower one may exist. Moves between sites and conformers are taken to be faster than the step. One calculator jumped between all these structures, which is the likely cause of any warning on its trajectory's energy.", "known_errors": ["Against 15 barriers of small molecules on Ru, Rh, Ir and NiAl, derived from measurements (three are those of functionals that match molecular beams, one of them RPBE), the mean absolute error was 0.41 eV (46% of the mean size) in rev-vdW-DF2, 0.50 (55%) in r²SCAN+rVV10, 0.35 (39%) in optB88-vdW and 0.16 (18%) in RPBE. On average rev-vdW-DF2 put the 7 from the gas 0.56 eV (77%) too low, the 5 splittings on the surface 0.29 eV (31%) too low and the 3 recombinations 0.28 eV (22%) too high. In rev-vdW-DF2, 29 differences between them of over 0.2 eV (0.87 on average) were 58% off, and 86% had the right sign. So rev-vdW-DF2 missed our pass mark (0.2 eV and 25%, with differences under 50% off and 85% right in sign). RPBE met it. Trends between faces are barely tested. No measured case had a halogen, a precursor or a large ligand, or was on Mo or a silicide.", "A random 162 steps were searched again on PET-MAD alone, about three times as hard and from another seed. In rev-vdW-DF2 its top was over 0.1 eV lower (about 14% of a typical barrier) in 24, and that much higher in 11. Only 10 of the lower ones were converged saddles that lead to the products, and those were at most 0.5 eV lower.", "As a test of the program alone, VASP made r²SCAN+rVV10 single points on the same structures for 1099 steps of smaller fragments without spin. Its barriers differed from our DFT code's by a mean 0.004 eV (0.6% of their mean size), and by at most 0.03."], "outcome": "The top is a saddle that was converged on DFT's forces, with a negative curvature along its mode. DFT relaxations from its two sides gave the structures before and after it. Those could stop at 0.05 eV/Å, so either may be a shelf and no true minimum.", "top_above_the_reactants_eV": {"rev-vdW-DF2": 1.44, "r²SCAN+rVV10": 1.53, "optB88-vdW": 1.5, "RPBE": 1.72, "range": "0.28 eV, 18% of their mean size (0.09 eV without RPBE)"}, "reaction_energy_eV": {"rev-vdW-DF2": 0.85, "r²SCAN+rVV10": 0.96, "optB88-vdW": 0.82, "RPBE": 1.2, "range": "0.38 eV, 40% of their mean size (0.14 eV without RPBE)", "signs": "agree"}, "rates": {"about": "By transition-state theory, at kT/h over the highest in free energy of the top and the two sides, with no tunnelling, diffusion or count of equivalent paths. Where two fragments meet, a constant is per site, and is to be multiplied by both coverages. The adsorbate's atoms vibrate harmonically on a rigid slab, with imaginary modes and those under 50 cm⁻¹ raised to that, which understates the entropy of what is loosely bound.", "°C": [200, 300, 400], "forward": {"rev-vdW-DF2_zero_point_change_to_the_top_eV": -0.19, "rev-vdW-DF2_prefactor_over_the_top_at_300_°C_per_s": "8.2e+11", "log10_rate_constant_per_s": {"rev-vdW-DF2": [-1.4, 0.9, 2.6], "r²SCAN+rVV10": [-2.3, 0.2, 2.0], "optB88-vdW": [-2.1, 0.4, 2.1], "RPBE": [-4.4, -1.5, 0.5], "range": [3.0, 2.4, 2.1], "range_without_RPBE": [0.9, 0.7, 0.6]}}, "backward": {"rev-vdW-DF2_zero_point_change_to_the_top_eV": -0.05, "rev-vdW-DF2_prefactor_over_the_top_at_300_°C_per_s": "1.2e+13", "log10_rate_constant_per_s": {"rev-vdW-DF2": [7.3, 8.3, 9.1], "r²SCAN+rVV10": [7.5, 8.5, 9.2], "optB88-vdW": [6.3, 7.5, 8.4], "RPBE": [8.0, 8.9, 9.6], "range": [1.7, 1.4, 1.2], "range_without_RPBE": [1.2, 1.0, 0.8]}}}, "in_rev-vdW-DF2": {"apart": {"CH3O*": "O to 2 Al", "HCHO*": "C to 1 Al; O to 1 Al and 1 Ti", "H*": "H to 2 Al and 1 Ti"}, "along_the_path": {"before": {"eV_against_the_top_on_the_structures_mesh": -1.42, "parting_C1–H4_Å": 1.1, "bonded": "O to 2 Al"}, "top": {"eV_against_the_top_on_the_structures_mesh": 0.0, "parting_C1–H4_Å": 1.54, "bonded": "C to 1 Ti; H to 1 Ti; O to 2 Al"}, "after": {"eV_against_the_top_on_the_structures_mesh": -0.26, "parting_C1–H4_Å": 2.16, "bonded": "C to 2 Al and 1 Ti; H to 2 Al and 1 Ti; O to 2 Al"}}, "at_the_top": {"bonds_to_the_slab_Å": {"C1–Ti(s)": [2.51], "H4–Ti(s)": [1.84], "O5–Al(s)": [1.88, 1.88]}, "own_bonds_Å": {"C1–H2": 1.1, "C1–H3": 1.1, "C1–O5": 1.5}, "bader_charge_e": -1.87, "bader_charges_e": {"C1": 0.05, "H2": 0.01, "H3": 0.01, "H4": -0.52, "O5": -1.42}, "work_function_eV": {"clean": 4.3, "with_it": 4.2}, "d_band_centre_of_the_bonded_atoms_when_clean_eV": 1.23, "largest_move_of_a_slab_atom_Å": 0.2, "wavenumbers_cm-1": "869i 195 198 311 349 405 449 731 738 1178 1217 1399 1527 2901 2962", "structure_Å": "C1 0.00 0.00 1.27; H2 -0.89 0.28 1.85; H3 0.89 0.27 1.86; H4 0.01 1.34 0.51; O5 0.00 -1.50 1.19; Ti(s) 0.00 0.59 -1.17; Al(s) -1.45 -1.78 0.03; Al(s) 1.45 -1.78 0.02"}}, "run_times": ["a search for a fragment's poses with the learned potential PET-MAD (89 atoms): 128 s on 16 vCPUs (AMD EPYC).", "a search for a step's saddles with the learned potential PET-MAD (89 atoms): 787 s on 16 vCPUs (AMD EPYC).", "rev-vdW-DF2 search for a saddle and its ends in our DFT code, with the learned potential PET-MAD choosing the steps, 2 runs (89 atoms): 300 to 498 s each on 16 vCPUs (AMD EPYC).", "rev-vdW-DF2 relaxation of a slab in our DFT code (84 atoms): 22 s on 16 vCPUs (AMD EPYC).", "rev-vdW-DF2 single point on a slab in our DFT code, with a search for lower electronic states, 3 runs (84 to 89 atoms): 16 to 228 s each on 16 vCPUs (AMD EPYC).", "r²SCAN+rVV10 single point on a slab in our DFT code, with a search for lower electronic states, 2 runs (84 to 89 atoms): 87 to 236 s each on 16 vCPUs (AMD EPYC).", "optB88-vdW single point on a slab in our DFT code, with a search for lower electronic states, 2 runs (84 to 89 atoms): 23 to 35 s each on 16 vCPUs (AMD EPYC).", "RPBE single point on a slab in our DFT code, with a search for lower electronic states, 2 runs (84 to 89 atoms): 21 to 27 s each on 16 vCPUs (AMD EPYC).", "searches for saddles and their ends with a learned potential, and not DFT (89 atoms): 11 s on one shared H100.", "rev-vdW-DF2 force constants of an adsorbate by finite differences in our DFT code (89 atoms): 1,427 s on 16 vCPUs (Intel Xeon)."]}